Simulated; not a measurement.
{"formula": "ZrSb4O12", "space_group": "I4/mmm", "property": "band gap", "method": {"name": "HSE06, without phonons or spin–orbit coupling, but for the values that name the coupling", "program": "dft", "known_error": "In our tests on 31 oxides and halides of Zn, Cd, Ga, In, Ge, Sn or Sb, HSE06's gap was nearly always narrower than the measured one, by 0.55 eV on average."}, "notes": ["HSE06's band edges were sought on its k-mesh, at points where the ground state's bands lie at or near their edges, and where its own levels pointed to a narrower gap. So a place that symmetry doesn't fix is usually taken from those bands, and is only rough.", "The change that spin–orbit coupling makes to the gap is from HSE06 made self-consistent with it.", "Coordinates of k are in the reciprocal axes of the conventional cell."], "values": {"band_gap_eV": 3.0, "gap_type": "indirect", "valence_top_at": "near k = (0, 0, 0.33)", "conduction_bottom_at": "Γ", "least_direct_gap_eV": 3.07, "least_direct_gap_at": "Γ", "band_gap_with_spin_orbit_eV": 3.0, "least_direct_gap_with_spin_orbit_eV": 3.07}, "structure": {"cell": {"a": 7.705, "c": 7.358}, "sites": [["Zr", "2a", 0, 0, 0], ["Sb", "8f", 0.25, 0.25, 0.25], ["O", "8h", 0.3035, 0.3035, 0], ["O", "16n", 0, 0.2344, 0.1803]], "relaxed_in": "r²SCAN", "starting_structure": "a calculated one from the Alexandria database"}, "ground_state": {"method": "r²SCAN", "program": "dft", "energy_above_hull_meV_per_atom": 74, "band_gap_eV": 2.01, "band_gap_with_spin_orbit_eV": 2.01, "magnetic_order": "none"}, "notes_on_the_results": {"notes": ["At their nearest, the two edges' k-points lie 0.28 Å⁻¹ apart."]}, "run_times": {"this_property": ["HSE06 single point with band energies, 2 runs (17 atoms): 16 s (3×3×3 k-mesh, bands at 1 k-point) and 31 s (45 k-points, bands at 6 k-points) on 16 vCPUs (AMD EPYC).", "HSE06+SOC single point with band energies (17 atoms, 3×3×3 k-mesh, bands at 1 k-point): 2.1 min on 16 vCPUs (AMD EPYC).", "Together these used 46 vCPU-minutes."]}}